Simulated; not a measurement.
{"formula": "AgMnAsS3", "space_group": "P4_322", "property": "magnetic ordering temperature, exchange couplings and magnons", "method": {"name": "r²SCAN linear response, with a classical Monte Carlo", "program": "The DFT code and UppASD 6.0.2", "known_error": "On insulators it came within a fifth of the measured ordering temperature for 10 of 16 in our first test, but within a quarter for only 3 of 11 in a second, where it gave 0.5 to 5 times the measured one."}, "notes": ["The spins are turned slightly, with all the electrons free to relax, and the energy is mapped on E = −Σ J e·e over pairs of unit vectors, so a positive J favours parallel spins.", "The magnons are from linear spin-wave theory without anisotropy.", "In our runs on cells with fewer spins, where it is known, the moment that turns with each is usually 4 to 30% larger than a spin's size as it's given here, and more for the heavier d metals. So the magnons' bandwidth, and any speed, are probably too high by as much.", "The response is on a k-mesh of 16 points, with 972 empty bands and a smearing of 0.05 eV.", "The Curie–Weiss temperature is much rougher than an ordering temperature, and can have the wrong sign where couplings compete.", "The spins' sizes are as the DFT code shares out the whole cell's spin among its atoms, which gives them much of what they induce around them.", "A coupling's neighbours are the number of such pairs that an atom of its first site has, on average.", "With the same couplings, quantum spins S would have mean-field and Curie–Weiss temperatures (S + 1)/S times as large as these classical ones.", "For Cr, Mn, Fe and Ni, r²SCAN's couplings are about 1.1 to 1.7 times too strong (judging by Alaei et al., arXiv:2504.15764). Classical spins order too low, which partly hides that in the temperature.", "An element's sites are numbered as they come in the structure.", "The remaining notes are on the crystal's structure and ground state.", "r²SCAN can choose the wrong magnetic order, or give one to a crystal that really has none."], "caution": "Some of these results are doubtful; see the notes after them.", "structure": {"cell": {"a": 5.38, "c": 32.871}, "sites": [["Ag", "8d", 0.2272, 0.2574, 0.4678], ["Mn", "4c", 0.2904, 0.2904, 0.625], ["Mn", "4c", 0.7922, 0.7922, 0.625], ["As", "8d", 0.2376, 0.2574, 0.3], ["S", "8d", 0.1607, 0.2085, 0.0497], ["S", "8d", 0.1947, 0.3068, 0.3698], ["S", "8d", 0.2926, 0.3426, 0.5491]], "relaxed_in": "r²SCAN", "starting_structure": "a calculated one from the Materials Cloud three-dimensional crystals database, as copied in the data set Massive Atomic Diversity"}, "values": {"neel_temperature_K": 105, "mean_field_temperature_K": 193, "curie_weiss_temperature_K": -247, "model_keeps_the_order": true, "magnon_bandwidth_meV": 22, "fastest_magnon_speed_km_per_s": 12, "slowest_magnon_speed_km_per_s": 1.5, "mean_spins_as_shares_of_the_whole_spin_μB": {"Mn1": 4.85, "Mn2": 4.84}, "chief_couplings": [{"pair": "Mn1–Mn2", "distance_Å": 3.8, "neighbours": 2, "spins": "opposed", "J_meV": -5.0}, {"pair": "Mn1–Mn2", "distance_Å": 3.8, "neighbours": 2, "spins": "parallel", "J_meV": -2.3}, {"pair": "Mn1–Mn2", "distance_Å": 8.51, "neighbours": 8, "spins": "half opposed", "J_meV": {"from": -0.23, "to": -0.11}}, {"pair": "Mn1–Mn2", "distance_Å": 8.66, "neighbours": 2, "spins": "opposed", "J_meV": -0.39}, {"pair": "Mn1–Mn2", "distance_Å": 8.66, "neighbours": 2, "spins": "parallel", "J_meV": -0.22}, {"pair": "Mn1–Mn1", "distance_Å": 5.38, "neighbours": 4, "spins": "opposed", "J_meV": -10.2}, {"pair": "Mn1–Mn1", "distance_Å": 8.52, "neighbours": 2, "spins": "opposed", "J_meV": -0.6}, {"pair": "Mn2–Mn2", "distance_Å": 5.38, "neighbours": 4, "spins": "opposed", "J_meV": -11.8}, {"pair": "Mn2–Mn2", "distance_Å": 8.52, "neighbours": 2, "spins": "parallel", "J_meV": -0.9}]}, "ground_state": {"method": "r²SCAN", "program": "dft", "energy_above_hull_meV_per_atom": 21, "magnetic_order": "antiferromagnetic"}, "notes_on_the_results": {"notes": ["In this calculation it is an insulator.", "All of one atom's couplings add up to: Mn1 +46.4, Mn2 +51.3 meV. In such a sum each counts as positive where it favours this order. The model fades them out between 7 and 14 Å, and each sum is of the faded ones, though the chief couplings are given whole. In the model, parallel spins lie 56 meV per spin above this order, with the structure held.", "In the model this order is stable against every small turn, so no spiral, canting or other order lies lower.", "In one direction its order has next to no stiffness, since its layers or chains are hardly coupled or since couplings cancel, and a lone layer or chain of such spins never quite orders. So the Monte Carlo's figure is only an estimate: the temperature at which the order spreads across the finite sample that was simulated, or across one of its layers. Whether and where the real crystal orders would depend on its anisotropy and on quantum fluctuations, which are left out.", "The remaining notes are on the crystal's structure and ground state.", "Without a U, the gap in r²SCAN of a compound with moments on an open d shell can be several times too narrow."]}, "run_times": {"this_property": ["r²SCAN single point (96 atoms, 16 k-points, spin-polarised, light settings): 56 s on 16 vCPUs (AMD EPYC).", "r²SCAN single point with exchange couplings (96 atoms, 16 k-points, spin-polarised): 86 min on 32 vCPUs (Intel Xeon).", "UppASD, classical Heisenberg Monte Carlo temperature scan with the model's ground state and spin waves (16 spins and 832 couplings per cell, supercells of some thousands of spins): 64 s on 16 vCPUs (AMD EPYC).", "Together these used 46 vCPU-hours."]}}